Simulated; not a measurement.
{"formula": "V5WAl2", "space_group": "P-4m2", "property": "relaxed structure and formation energy", "method": {"name": "r²SCAN", "program": "dft", "known_error": "On magnetic metals in our tests, it missed measured formation enthalpies by 0.08 eV per atom and volumes by 2% on average. Its competing phases and elements may have used any of our builds. Put on one zero, their energies agreed within 0.13 meV per atom in nine of ten, but about one magnetic run in fifty ended in another state."}, "notes": ["A learned potential took the relaxation's first steps, and DFT finished it. No distortion of lower symmetry was looked for, except any that an order of spins or orbitals brings, so the crystal may be unstable against one.", "The values with spin–orbit coupling rest on a further run, with no atom moved and the spins started along c. All the others leave it out.", "The hull is built from a list of measured and predicted phases of these elements, in the same method. Most of those were relaxed by a learned potential and then loosely by DFT, which in a few left the potential's cell as it was.", "In our tests the cohesive energies of 22 transition metals missed by 0.4 eV per atom on average, and a compound carries its elements' errors in proportion.", "The states at the Fermi level are averaged over about 0.1 eV.", "A label such as V1 counts that element's sites, in the structure's order.", "The formation energy is relative to bcc V, bcc W and fcc Al.", "Our list of phases has no other structure of this formula, so none was compared.", "r²SCAN can give a metal moments that are too large, or that the real one lacks, and can choose the wrong order."], "values": {"formation_energy_eV_per_atom": -0.168, "energy_above_hull_meV_per_atom": 84, "cohesive_energy_eV_per_atom": 4.98, "band_gap_eV": 0.0, "states_at_fermi_level_per_eV_per_atom": 1.1, "unenhanced_sommerfeld_coefficient_mJ_per_K2_per_mol_of_atoms": 2.6, "density_g_per_cm3": 7.29, "volume_Å3_per_atom": 14.02, "magnetic_order": "antiferromagnetic", "kind_of_order_is_decided_in_this_method": true, "net_moment_μB_per_formula_unit": 0.0, "formation_energy_with_spin_orbit_eV_per_atom": -0.164, "band_gap_with_spin_orbit_eV": 0.0, "states_at_fermi_level_with_spin_orbit_per_eV_per_atom": 1.12, "dimensions_of_bonding": 3, "is_polar": false, "nearest_neighbours_Å": {"V–V": 2.27, "V–W": 2.48, "V–Al": 2.66}, "neighbours": {"V1": "2 W at 2.48 Å, 4 Al at 2.66 Å and 8 V at 2.94 Å", "V2": "8 V (2 at 2.27 to 2.49 and 6 at 2.94 to 3.14 Å), 4 Al (2 at 2.68, 1 at 2.72 and 1 at 2.74 Å) and 2 W at 2.89 Å", "W": "10 V (2 at 2.48 and 8 at 2.89 Å) and 4 Al at 2.70 Å", "Al": "10 V at 2.66 to 2.74 Å and 2 W at 2.70 Å [icosahedron]"}, "lowest_mixture_of_other_formulas": [{"formula": "V3Al", "space_group": "Fm-3m", "share_of_atoms": 0.679, "formation_energy_eV_per_atom": -0.278, "structure_is_from": "our own calculations"}, {"formula": "VAl", "space_group": "Cmmm", "share_of_atoms": 0.161, "formation_energy_eV_per_atom": -0.31, "structure_is_from": "the Materials Project"}, {"formula": "V2W7", "space_group": "P-3m1", "share_of_atoms": 0.161, "formation_energy_eV_per_atom": -0.087, "structure_is_by_analogy": true}], "energy_above_that_mixture_meV_per_atom": 84}, "structure": {"cell": {"a": 4.753, "c": 4.965}, "sites": [["V", "1a", 0, 0, 0], ["V", "4k", 0.2384, 0.5, 0.2616], ["W", "1d", 0, 0, 0.5], ["Al", "2g", 0, 0.5, 0.7599]], "relaxed_in": "r²SCAN", "before_relaxation": {"source": "a calculated one from the Open Quantum Materials Database", "space_group": "P-4m2", "cell": {"a": 4.744, "c": 5.005}, "sites": [["V", "1a", 0, 0, 0], ["V", "4k", 0.2323, 0.5, 0.2606], ["W", "1d", 0, 0, 0.5], ["Al", "2g", 0, 0.5, 0.7627]]}}, "run_times": {"relaxation_and_ground_state": ["The learned potential PET-OMat, first guess at the structure, which DFT may not use (8 atoms): 7 s on 4 vCPUs (AMD EPYC).", "r²SCAN single point, 12 runs: from 7 s (8 atoms, 432 k-points, light settings) to 79 s (16 atoms, 196 k-points, spin-polarised, light settings) on 4 vCPUs (AMD EPYC), summing to 5.4 min.", "r²SCAN single point, 4 runs (spin-polarised): from 16 s (16 atoms, 200 k-points, light settings) to 29 s (16 atoms, 384 k-points) on 16 vCPUs (AMD EPYC), summing to 86 s.", "r²SCAN relaxation, 3 runs (spin-polarised, 6 steps): from 20 s (8 atoms, 320 k-points) to 34 s (16 atoms, 160 k-points) on 16 vCPUs (AMD EPYC), summing to 82 s.", "r²SCAN relaxation (8 atoms, 320 k-points, 6 steps): 19 s on 4 vCPUs (AMD EPYC).", "r²SCAN single point with band energies (16 atoms, 384 k-points, bands at 118 k-points, spin-polarised): 54 s on 16 vCPUs (AMD EPYC).", "r²SCAN single point with density of states (16 atoms, 108 k-points, 864-point k-mesh for the density of states, spin-polarised): 26 s on 16 vCPUs (AMD EPYC).", "r²SCAN+SOC single point with density of states (16 atoms, 108 k-points, 864-point k-mesh for the density of states): 58 s on 16 vCPUs (AMD EPYC).", "Together these used 1.7 vCPU-hours."]}}